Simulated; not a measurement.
{"formula": "Ba4Bi3MnO12", "space_group": "Im-3m", "property": "band gap", "method": {"name": "HSE06, without phonons or spin–orbit coupling", "program": "dft", "known_error": "In our tests HSE06 left no gap in two magnets that are measured to have one of about 1 eV or more."}, "notes": ["The calculation keeps the crystal's symmetry, so it could miss a gap that needs orbitals or charges to order, or atoms to pair.", "The remaining notes are on the crystal's structure and ground state.", "Without a U, r²SCAN can turn an insulating oxide or halide with moments into a metal.", "r²SCAN can give a metal moments that are too large, or that the real one lacks, and can choose the wrong order."], "structure": {"cell": {"a": 8.495}, "sites": [["Ba", "8c", 0.25, 0.25, 0.25], ["Bi", "6b", 0, 0.5, 0.5], ["Mn", "2a", 0, 0, 0], ["O", "12d", 0.25, 0, 0.5], ["O", "12e", 0.2363, 0, 0]], "relaxed_in": "r²SCAN", "starting_structure": "a calculated one from the Alexandria database"}, "values": {"band_gap_eV": 0.0}, "ground_state": {"method": "r²SCAN", "program": "dft", "energy_above_hull_meV_per_atom": 70, "band_gap_eV": 0.0, "band_gap_with_spin_orbit_eV": 0.0, "magnetic_order": "antiferromagnetic"}, "notes_on_the_results": {"notes": ["The valence and conduction bands overlap, by at least 0.48 eV."]}, "run_times": {"this_property": ["HSE06 single point (40 atoms, 32 k-points, spin-polarised): 80 s on 16 vCPUs (AMD EPYC).", "HSE06 single point (40 atoms, 32 k-points, spin-polarised): 59 s on 32 vCPUs (AMD EPYC).", "PBEsol+U single point, 6 runs (40 atoms, 4 k-points, spin-polarised): 10 to 20 s each on 4 vCPUs (AMD EPYC), summing to 91 s.", "PBEsol+U search for the lowest filling of the orbitals (40 atoms, 4 k-points, spin-polarised, light settings): 15 s on 4 vCPUs (AMD EPYC).", "Together these used 60 vCPU-minutes."]}}